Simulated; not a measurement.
{"formula": "EuAg2Te2", "space_group": "P-3m1", "property": "magnetocrystalline anisotropy and orbital moments", "method": {"name": "r²SCAN with spin–orbit coupling, by second variation with a local stand-in for r²SCAN's exchange–correlation kernel in the spins' response, and then self-consistently", "program": "dft", "known_error": "On insulators of Gd and Eu in our tests, the results that passed our checks missed the measured anisotropy by up to 0.4 meV for each such atom."}, "notes": ["These values belong to the calculated collinear order, which may well not be the real one, and another order would have others.", "The finest k-mesh has 1,152 points, with 86 empty bands and a smearing of 0.05 eV.", "The remaining notes are on the crystal's structure and ground state.", "r²SCAN can make the volume of a compound of divalent Eu 5% too small.", "r²SCAN puts europium's filled 4f states too high, so the real gap may be much wider than r²SCAN's.", "The ground state's two gaps alone don't show whether spin–orbit coupling has inverted the bands.", "With spin–orbit coupling a gap in r²SCAN+rVV10 is usually too narrow, unless the bands are inverted, so it needn't be nearer the real one than the gap without.", "r²SCAN+rVV10 can choose the wrong magnetic order, or give one to a crystal that really has none."], "caution": "Some of these results are doubtful; see the notes after them.", "structure": {"cell": {"a": 4.633, "c": 7.537}, "sites": [["Ag", "2d", "1/3", "2/3", 0.3769], ["Eu", "1a", 0, 0, 0], ["Te", "2d", "1/3", "2/3", 0.757]], "relaxed_in": "r²SCAN+rVV10", "starting_structure": "a calculated one from the Alexandria database"}, "values": {}, "ground_state": {"method": "r²SCAN+rVV10", "program": "dft", "energy_above_hull_meV_per_atom": 15, "magnetic_order": "ferromagnetic", "kind_of_order_is_decided_in_this_method": false}, "notes_on_the_results": {"notes": ["None of the figures below is given as a value, since it is an oxide, a chalcogenide or a halide of Eu with under 0.5 eV of gap in r²SCAN, which is often false, as semilocal functionals put Eu's filled f levels too high, and then spoils the anisotropy.", "Spin–orbit coupling is added to the collinear state by second variation, and then self-consistently. In r²SCAN the spin moments within atomic spheres are Eu 6.92 μB. The net spin moment gives μ₀M = 0.58 T. Without spin–orbit coupling, and on a rough k-mesh, the gap is about 0.3 eV. With the coupling, the narrowest in the self-consistent runs is 0.13 eV.", "The spins come out lying in the plane at right angles to c. Along c they cost 0.047 meV per magnetic atom more, so K = −0.054 MJ/m³, to within about 0.023 from the k-points and their smearing.", "Orbital moments within atomic spheres, in second variation, with the spins along c and then along a, and positive where parallel to the atom's spin: Eu −0.030 and −0.027 μB.", "The remaining notes are on the crystal's structure and ground state.", "Learned potentials relaxed some other structures of this formula and put them higher, and DFT didn't calculate them, so one may still be lower.", "The magnetic order is undecided, since the lowest states are too close to rank with confidence.", "The gap depends on the order: in r²SCAN+rVV10 and on the same k-points, another state, with opposed spins and no net moment, has a gap that is 0.13 eV wider."]}, "run_times": {"this_property": ["r²SCAN single point with force-theorem magnetic anisotropy, 2 runs (5 atoms, 144 k-points, spin-polarised): 48 s and 1.8 min (1,152-point k-mesh for the non-self-consistent bands) on 4 vCPUs (Intel Xeon).", "pymatgen, Ewald sums of magnetic dipoles: 1 s on 4 vCPUs (AMD EPYC).", "r²SCAN+SOC single point, 2 runs (5 atoms, 1,152 k-points): 3.9 to 5.7 min each on 16 vCPUs (Intel Xeon).", "Together these used 2.7 vCPU-hours."]}}